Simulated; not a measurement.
{"material": "Ge/AlP₀.₇₅Sb₀.₂₅ on Ge(110)", "family": "junctions between semiconductors of different families", "design": {"substrate": "Ge", "face": "110", "first": "Ge", "second": "AlP0.75Sb0.25"}, "junction": "Ge/AlP₀.₇₅Sb₀.₂₅ on Ge(110)", "substrate": "Ge", "face": "110", "method": "VASP. Each layer is strained to the substrate's lattice and relaxed in r²SCAN+rVV10. Its band edges are HSE06's, plus the shift that spin–orbit coupling gives the valence edge in r²SCAN. A superlattice of the two, relaxed in r²SCAN, lines them up. An alloy's conduction edge is the centre of its lowest unfolded valley. Its valence edge comes from the centre of its cell's three top levels, split again by the standard three-band formula, with its parents' calculated splitting under this strain and the cell's own strength of spin–orbit coupling.", "check_against_measurements": {"summary": "Against 14 measured junctions between families, the barrier for holes missed by 0.38 eV on average and by up to 0.75. Ten have germanium or its tin alloy as one side, six of them from one laboratory, and all ten steps came out too large in size. Only two join a III–V to a II–VI, and both came out about 0.2 eV too small. The other two, with silicon and copper chloride, came out 0.6 eV too small, and silicon-rich layers were left out of these rules after that was seen. Ten were measured on (001), where the offset depends on the interface's make-up, and all were calculated on (110). Barriers for electrons missed by 0.34 on average, their changes were no better than predicting none, and the gaps weren't scored.", "properties": {"barrier for holes": {"bar": "missed, with values 0.38 eV off on average against a bar of 0.34, though its error in a change is 0.17 where predicting no change has 0.49", "least_change_taken_as_resolved": "0.65 eV"}}, "failed": {"barrier for electrons": "an error in a change of 0.34 eV, against a bar of 0.17 and 0.33 for predicting no change"}}, "limits": "The atoms are at rest and the interfaces abrupt. Each layer is taken as coherent and uniform, whether or not it could be grown so. This method's gaps are mostly too small, by up to about 0.3 eV in cubic III–V compounds, 0.5 in cubic II–VI ones and 0.9 in ZnO, so it can close a narrow gap that is really open. Real interfaces between families mix and dope each other, which is left out. Against the centre of the top levels in cells of 256 atoms, in r²SCAN without spin–orbit coupling, an alloy's valence edge was mostly within 0.04 eV, but up to 0.12 too low in alloys of very unlike anions, whose highest, partly localised level lay up to 0.18 above it. The small cell also mixes the valleys, so the conduction edge can lie 0.3 eV above the cell's lowest level, and is then uncertain by about 0.1.", "definition": "A barrier is the step in energy that a carrier meets in passing from the first layer into the second, as the mean of the superlattice's two interfaces. For electrons it is the second layer's conduction edge less the first's, and for holes the first layer's valence edge less the second's.", "barriers_eV": {"HSE06": {"electrons": -0.221, "holes": 1.049}, "HSE06 with spin–orbit coupling": {"electrons": -0.221, "holes": 1.044}}, "alignment_as_calculated": "of type II, with electrons in the second layer and holes in the first, whose edges lie 0.50 eV apart (within the method's error of touching), though its smaller barrier is near enough to zero for the method's error to change the type", "first_layer": {"material": "Ge", "cell": "four atoms", "unstrained_a_by_Vegards_law_A": 5.65, "mean_strain_in_plane_percent": 0.0, "strain_along_growth_axis_percent": -0.0, "mean_tensile_stress_in_plane_GPa": -0.1, "mean_bond_lengths_A": {"Ge–Ge": 2.447}, "band_gap_eV": {"HSE06": 0.812, "HSE06 with spin–orbit coupling": 0.716}, "HSE06_valleys_above_conduction_edge_eV": {"L": [-0.0, -0.0, 0.0, 0.0], "Γ": [0.09], "Δ": [0.24, 0.24, 0.24], "X": [0.44, 0.44, 0.44]}, "r2SCAN_splitting_of_top_two_valence_bands_eV": 0.0, "structure_before_relaxing": {"cell_A": [[3.995, 0.0, 0.0], [0.0, 5.65, 0.0], [0.0, 0.0, 3.995]], "symbols": ["Ge", "Ge", "Ge", "Ge"], "positions_A": [[0.0, 0.0, 0.999], [0.0, 1.412, 2.996], [1.998, 2.825, 2.996], [1.998, 4.238, 0.999]]}, "structure_after_relaxing": {"cell_A": [[3.995, 0.0, 0.0], [0.0, 5.65, 0.0], [0.0, 0.0, 3.995]], "symbols": ["Ge", "Ge", "Ge", "Ge"], "positions_A": [[0.0, 0.0, 0.999], [0.0, 1.412, 2.996], [1.998, 2.825, 2.996], [1.998, 4.238, 0.999]]}}, "second_layer": {"material": "AlP0.75Sb0.25", "cell": "one special quasirandom structure of 32 atoms", "unstrained_a_by_Vegards_law_A": 5.639, "mean_strain_in_plane_percent": 0.2, "strain_along_growth_axis_percent": -0.21, "mean_tensile_stress_in_plane_GPa": 0.6, "mean_bond_lengths_A": {"Al–P": 2.396, "Al–Sb": 2.602}, "band_gap_eV": {"HSE06": 1.64, "HSE06 with spin–orbit coupling": 1.54}, "HSE06_valleys_above_conduction_edge_eV": {"X": [0.06, 0.03, 0.0], "Δ": [0.19, 0.17, 0.13], "L": [1.03, 0.99, 1.02, 1.05], "Γ": [1.34]}, "splitting_of_top_two_valence_bands_from_its_parents_under_this_strain_eV": 0.016, "small_cells_own_highest_level_above_the_valence_edge_eV": 0.249, "structure_before_relaxing": {"cell_A": [[7.99, 0.0, 0.0], [0.0, 11.3, 0.0], [0.0, 0.0, 7.965]], "symbols": ["Al", "P", "Al", "P", "Al", "P", "Al", "P", "Al", "P", "Al", "P", "Al", "Sb", "Al", "P", "Al", "P", "Al", "P", "Al", "Sb", "Al", "Sb", "Al", "P", "Al", "P", "Al", "Sb", "Al", "P"], "positions_A": [[0.0, 0.0, 0.996], [0.0, 1.412, 2.987], [1.998, 2.825, 2.987], [1.998, 4.238, 0.996], [0.0, 0.0, 4.978], [0.0, 1.412, 6.97], [1.998, 2.825, 6.97], [1.998, 4.238, 4.978], [0.0, 5.65, 0.996], [0.0, 7.062, 2.987], [1.998, 8.475, 2.987], [1.998, 9.888, 0.996], [0.0, 5.65, 4.978], [0.0, 7.062, 6.97], [1.998, 8.475, 6.97], [1.998, 9.888, 4.978], [3.995, 0.0, 0.996], [3.995, 1.412, 2.987], [5.993, 2.825, 2.987], [5.993, 4.238, 0.996], [3.995, 0.0, 4.978], [3.995, 1.412, 6.97], [5.993, 2.825, 6.97], [5.993, 4.238, 4.978], [3.995, 5.65, 0.996], [3.995, 7.062, 2.987], [5.993, 8.475, 2.987], [5.993, 9.888, 0.996], [3.995, 5.65, 4.978], [3.995, 7.062, 6.97], [5.993, 8.475, 6.97], [5.993, 9.888, 4.978]]}, "structure_after_relaxing": {"cell_A": [[7.99, 0.0, 0.0], [0.0, 11.3, 0.0], [0.0, 0.0, 7.958]], "symbols": ["Al", "P", "Al", "P", "Al", "P", "Al", "P", "Al", "P", "Al", "P", "Al", "Sb", "Al", "P", "Al", "P", "Al", "P", "Al", "Sb", "Al", "Sb", "Al", "P", "Al", "P", "Al", "Sb", "Al", "P"], "positions_A": [[0.023, 0.002, 1.029], [0.022, 1.375, 2.964], [1.985, 2.752, 2.971], [1.974, 4.195, 1.063], [0.002, 0.03, 4.94], [0.037, 1.369, 6.989], [1.867, 2.925, 6.968], [1.968, 4.187, 4.899], [0.006, 5.559, 1.161], [0.022, 7.111, 2.947], [1.978, 8.474, 2.959], [1.972, 9.931, 1.073], [0.141, 5.684, 4.801], [0.019, 7.093, 6.988], [1.997, 8.757, 6.978], [1.974, 9.932, 4.893], [3.978, -0.114, 1.146], [3.967, 1.378, 2.957], [5.995, 2.635, 2.874], [6.016, 4.198, 1.094], [3.996, -0.082, 4.809], [3.979, 1.379, 6.976], [6.147, 2.814, 7.128], [6.005, 4.205, 4.932], [3.989, 5.533, 1.136], [3.971, 7.101, 2.95], [6.013, 8.447, 2.98], [6.019, 9.926, 1.067], [3.839, 5.654, 4.823], [3.973, 7.094, 6.987], [5.992, 8.723, 6.955], [6.018, 9.931, 4.891]]}}, "superlattice_before_relaxing": {"cell_A": [[7.99, 0.0, 0.0], [0.0, 11.3, 0.0], [0.0, 0.0, 31.897]], "symbols": ["Ge", "Ge", "Ge", "Ge", "Ge", "Ge", "Ge", "Ge", "Ge", "Ge", "Ge", "Ge", "Ge", "Ge", "Ge", "Ge", "Ge", "Ge", "Ge", "Ge", "Ge", "Ge", "Ge", "Ge", "Ge", "Ge", "Ge", "Ge", "Ge", "Ge", "Ge", "Ge", "Ge", "Ge", "Ge", "Ge", "Ge", "Ge", "Ge", "Ge", "Ge", "Ge", "Ge", "Ge", "Ge", "Ge", "Ge", "Ge", "Ge", "Ge", "Ge", "Ge", "Ge", "Ge", "Ge", "Ge", "Ge", "Ge", "Ge", "Ge", "Ge", "Ge", "Ge", "Ge", "Al", "P", "Al", "P", "Al", "P", "Al", "P", "Al", "P", "Al", "P", "Al", "Sb", "Al", "P", "Al", "P", "Al", "P", "Al", "Sb", "Al", "Sb", "Al", "P", "Al", "P", "Al", "Sb", "Al", "P", "Al", "P", "Al", "P", "Al", "P", "Al", "P", "Al", "P", "Al", "P", "Al", "Sb", "Al", "P", "Al", "P", "Al", "P", "Al", "Sb", "Al", "Sb", "Al", "P", "Al", "P", "Al", "Sb", "Al", "P"], "positions_A": [[7.99, 0.0, 0.999], [7.99, 1.412, 2.996], [1.998, 2.825, 2.996], [1.998, 4.238, 0.999], [7.99, 0.0, 4.994], [7.99, 1.412, 6.992], [1.998, 2.825, 6.992], [1.998, 4.238, 4.994], [7.99, 0.0, 8.989], [7.99, 1.412, 10.987], [1.998, 2.825, 10.987], [1.998, 4.238, 8.989], [7.99, 0.0, 12.984], [7.99, 1.412, 14.982], [1.998, 2.825, 14.982], [1.998, 4.238, 12.984], [7.99, 5.65, 0.999], [7.99, 7.062, 2.996], [1.998, 8.475, 2.996], [1.998, 9.888, 0.999], [7.99, 5.65, 4.994], [7.99, 7.062, 6.992], [1.998, 8.475, 6.992], [1.998, 9.888, 4.994], [7.99, 5.65, 8.989], [7.99, 7.062, 10.987], [1.998, 8.475, 10.987], [1.998, 9.888, 8.989], [7.99, 5.65, 12.984], [7.99, 7.062, 14.982], [1.998, 8.475, 14.982], [1.998, 9.888, 12.984], [3.995, 0.0, 0.999], [3.995, 1.412, 2.996], [5.993, 2.825, 2.996], [5.993, 4.238, 0.999], [3.995, 0.0, 4.994], [3.995, 1.412, 6.992], [5.993, 2.825, 6.992], [5.993, 4.238, 4.994], [3.995, 0.0, 8.989], [3.995, 1.412, 10.987], [5.993, 2.825, 10.987], [5.993, 4.238, 8.989], [3.995, 0.0, 12.984], [3.995, 1.412, 14.982], [5.993, 2.825, 14.982], [5.993, 4.238, 12.984], [3.995, 5.65, 0.999], [3.995, 7.062, 2.996], [5.993, 8.475, 2.996], [5.993, 9.888, 0.999], [3.995, 5.65, 4.994], [3.995, 7.062, 6.992], [5.993, 8.475, 6.992], [5.993, 9.888, 4.994], [3.995, 5.65, 8.989], [3.995, 7.062, 10.987], [5.993, 8.475, 10.987], [5.993, 9.888, 8.989], [3.995, 5.65, 12.984], [3.995, 7.062, 14.982], [5.993, 8.475, 14.982], [5.993, 9.888, 12.984], [0.023, 0.002, 17.01], [0.022, 1.375, 18.945], [1.985, 2.752, 18.952], [1.974, 4.195, 17.043], [0.002, 0.03, 20.92], [0.037, 1.369, 22.969], [1.867, 2.925, 22.948], [1.968, 4.187, 20.879], [0.006, 5.559, 17.142], [0.022, 7.111, 18.928], [1.978, 8.474, 18.939], [1.972, 9.931, 17.054], [0.141, 5.684, 20.782], [0.019, 7.093, 22.968], [1.997, 8.757, 22.959], [1.974, 9.932, 20.874], [3.978, 11.186, 17.127], [3.967, 1.378, 18.938], [5.995, 2.635, 18.854], [6.016, 4.198, 17.074], [3.996, 11.218, 20.79], [3.979, 1.379, 22.957], [6.147, 2.814, 23.109], [6.005, 4.205, 20.913], [3.989, 5.533, 17.116], [3.971, 7.101, 18.93], [6.013, 8.447, 18.96], [6.019, 9.926, 17.048], [3.839, 5.654, 20.804], [3.973, 7.094, 22.968], [5.992, 8.723, 22.936], [6.018, 9.931, 20.871], [0.023, 0.002, 24.968], [0.022, 1.375, 26.903], [1.985, 2.752, 26.91], [1.974, 4.195, 25.001], [0.002, 0.03, 28.878], [0.037, 1.369, 30.927], [1.867, 2.925, 30.906], [1.968, 4.187, 28.837], [0.006, 5.559, 25.1], [0.022, 7.111, 26.886], [1.978, 8.474, 26.897], [1.972, 9.931, 25.012], [0.141, 5.684, 28.74], [0.019, 7.093, 30.926], [1.997, 8.757, 30.917], [1.974, 9.932, 28.832], [3.978, 11.186, 25.085], [3.967, 1.378, 26.896], [5.995, 2.635, 26.812], [6.016, 4.198, 25.032], [3.996, 11.218, 28.748], [3.979, 1.379, 30.915], [6.147, 2.814, 31.067], [6.005, 4.205, 28.871], [3.989, 5.533, 25.074], [3.971, 7.101, 26.888], [6.013, 8.447, 26.918], [6.019, 9.926, 25.006], [3.839, 5.654, 28.762], [3.973, 7.094, 30.926], [5.992, 8.723, 30.894], [6.018, 9.931, 28.829]]}, "superlattice_after_relaxing": {"cell_A": [[7.99, 0.0, 0.0], [0.0, 11.3, 0.0], [0.0, 0.0, 31.897]], "symbols": ["Ge", "Ge", "Ge", "Ge", "Ge", "Ge", "Ge", "Ge", "Ge", "Ge", "Ge", "Ge", "Ge", "Ge", "Ge", "Ge", "Ge", "Ge", "Ge", "Ge", "Ge", "Ge", "Ge", "Ge", "Ge", "Ge", "Ge", "Ge", "Ge", "Ge", "Ge", "Ge", "Ge", "Ge", "Ge", "Ge", "Ge", "Ge", "Ge", "Ge", "Ge", "Ge", "Ge", "Ge", "Ge", "Ge", "Ge", "Ge", "Ge", "Ge", "Ge", "Ge", "Ge", "Ge", "Ge", "Ge", "Ge", "Ge", "Ge", "Ge", "Ge", "Ge", "Ge", "Ge", "Al", "P", "Al", "P", "Al", "P", "Al", "P", "Al", "P", "Al", "P", "Al", "Sb", "Al", "P", "Al", "P", "Al", "P", "Al", "Sb", "Al", "Sb", "Al", "P", "Al", "P", "Al", "Sb", "Al", "P", "Al", "P", "Al", "P", "Al", "P", "Al", "P", "Al", "P", "Al", "P", "Al", "Sb", "Al", "P", "Al", "P", "Al", "P", "Al", "Sb", "Al", "Sb", "Al", "P", "Al", "P", "Al", "Sb", "Al", "P"], "positions_A": [[8.004, 0.114, 1.033], [7.988, 1.538, 3.035], [1.999, 2.929, 3.044], [1.964, 4.236, 0.976], [7.993, 0.075, 5.009], [7.992, 1.498, 7.018], [1.999, 2.918, 7.045], [2.003, 4.34, 5.045], [7.992, 0.094, 9.031], [7.991, 1.497, 11.037], [1.997, 2.913, 11.068], [1.997, 4.323, 9.057], [7.991, 0.106, 13.051], [7.982, 1.431, 15.108], [1.997, 2.859, 15.05], [1.996, 4.334, 13.073], [7.996, 5.668, 1.18], [7.989, 7.163, 3.089], [1.99, 8.563, 3.027], [1.984, 9.977, 1.029], [7.991, 5.744, 5.074], [7.992, 7.158, 7.06], [1.997, 8.57, 7.055], [2.004, 9.966, 5.04], [7.99, 5.739, 9.048], [7.991, 7.153, 11.037], [1.996, 8.568, 11.061], [1.997, 9.98, 9.056], [7.989, 5.754, 13.031], [7.984, 7.063, 15.084], [1.995, 8.486, 15.028], [1.996, 9.98, 13.069], [3.992, 0.015, 1.208], [4.001, 1.534, 3.1], [5.995, 2.939, 3.104], [6.029, 4.237, 1.052], [3.995, 0.088, 5.063], [3.995, 1.501, 7.055], [5.993, 2.913, 7.066], [5.99, 4.344, 5.088], [3.994, 0.09, 9.046], [3.994, 1.498, 11.037], [5.992, 2.909, 11.059], [5.994, 4.323, 9.063], [3.992, 0.105, 13.037], [4.001, 1.434, 15.079], [5.991, 2.871, 15.008], [5.992, 4.337, 13.045], [3.993, 5.604, 1.117], [4.001, 7.152, 3.021], [6.005, 8.579, 2.999], [6.012, 9.975, 0.973], [3.998, 5.762, 5.045], [3.994, 7.16, 7.048], [5.994, 8.57, 7.047], [5.988, 9.968, 5.028], [3.996, 5.739, 9.04], [3.993, 7.152, 11.035], [5.993, 8.567, 11.066], [5.994, 9.98, 9.055], [3.995, 5.754, 13.036], [3.998, 7.066, 15.093], [5.992, 8.502, 15.048], [5.992, 9.985, 13.076], [0.006, -0.141, 17.028], [0.024, 1.281, 18.928], [1.99, 2.668, 18.913], [1.998, 4.171, 17.049], [-0.0, -0.041, 20.9], [0.034, 1.293, 22.934], [1.864, 2.842, 22.894], [1.963, 4.101, 20.834], [-0.001, 5.53, 17.016], [0.025, 7.034, 18.866], [1.987, 8.397, 18.912], [1.999, 9.816, 16.996], [0.141, 5.6, 20.715], [0.018, 7.007, 22.907], [1.998, 8.669, 22.896], [1.971, 9.864, 20.829], [3.986, 11.163, 16.98], [3.965, 1.282, 18.864], [5.993, 2.544, 18.76], [5.988, 4.157, 17.003], [3.996, 11.14, 20.732], [3.979, 1.302, 22.9], [6.147, 2.736, 23.034], [6.008, 4.117, 20.823], [3.993, 5.544, 17.037], [3.966, 7.026, 18.917], [6.001, 8.352, 18.958], [5.989, 9.806, 17.046], [3.837, 5.556, 20.759], [3.975, 7.007, 22.915], [5.99, 8.637, 22.879], [6.019, 9.86, 20.835], [0.02, -0.084, 24.915], [0.02, 1.295, 26.841], [1.985, 2.664, 26.819], [1.974, 4.116, 24.929], [0.002, -0.073, 28.797], [0.042, 1.298, 30.824], [1.849, 2.868, 30.793], [1.969, 4.099, 28.726], [0.005, 5.475, 25.041], [0.021, 7.021, 26.837], [1.98, 8.378, 26.809], [1.973, 9.847, 24.94], [0.14, 5.583, 28.691], [0.027, 7.062, 30.854], [2.001, 8.733, 30.818], [1.975, 9.846, 28.716], [3.979, 11.104, 25.028], [3.969, 1.296, 26.846], [5.995, 2.555, 26.737], [6.016, 4.116, 24.958], [3.994, 11.123, 28.695], [3.978, 1.335, 30.857], [6.168, 2.733, 31.005], [6.003, 4.114, 28.802], [3.989, 5.447, 25.017], [3.972, 7.009, 26.834], [6.01, 8.355, 26.827], [6.017, 9.842, 24.934], [3.838, 5.553, 28.704], [3.968, 7.056, 30.836], [5.99, 8.677, 30.77], [6.016, 9.847, 28.705]]}, "run_times": ["r²SCAN+rVV10 relaxation of a strained layer in VASP, 2 runs (4 to 32 atoms): 65 to 1,022 s each on 16 vCPUs (AMD EPYC, Intel Xeon).", "r²SCAN and HSE06 levels of a strained layer in VASP, 2 runs (4 to 32 atoms): 246 to 579 s each on 16 vCPUs (AMD EPYC, Intel Xeon).", "r²SCAN levels of a strained layer, without and with spin–orbit coupling, in VASP, 2 runs (4 to 32 atoms): 62 to 328 s each on 16 vCPUs (AMD EPYC, Intel Xeon).", "r²SCAN relaxation of the superlattice in VASP (128 atoms): 2,606 s on 60 vCPUs (Intel Xeon)."]}